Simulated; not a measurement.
{"formula": "Ce3NbO7", "space_group": "Cmcm", "property": "relaxed structure and formation energy", "method": {"name": "r²SCAN+U (U = 1 eV on Ce)", "program": "dft", "known_error": "On oxides and halides of Ce and uranium in our tests, it missed measured formation enthalpies by 0.04 eV per atom on average."}, "notes": ["The hull is built from a list of measured and predicted phases of these elements, in the same method. Most of those were relaxed by a learned potential and then loosely by DFT, which in a few left the potential's cell as it was.", "The energies of the metals with a U, and of O₂, F₂ and Cl₂, each have a shift that is fitted to measured formation enthalpies.", "A label such as Ce1 counts that element's sites, in the structure's order.", "The formation energy is relative to Ce's fitted energy, bcc Nb and O₂'s fitted energy.", "The electrons with a U may settle in several states, and this is the lowest that a search found in this cell. The moment on Ce is the spin alone, without the orbital moment, which opposes the spin and is usually larger.", "In our tests on UO₂, CeO₂ and CeF₃, the gap in r²SCAN+U was about 1 to 3 eV too narrow (against the measured gaps in Chen and Kaltsoyannis, J. Phys. Chem. C 126, 11426, 2022; Lukens et al., Chemical Science, 2023; and Itoh et al., Journal of Luminescence, 2009).", "r²SCAN+U can choose the wrong magnetic order, or give one to a crystal that really has none."], "caution": "Some of these results are doubtful; see the notes after them.", "structure": {"cell": {"a": 7.67, "b": 10.953, "c": 7.756}, "sites": [["Ce", "4a", 0, 0, 0], ["Ce", "8g", 0.2347, 0.266, 0.25], ["Nb", "4b", 0, 0.5, 0], ["O", "4c", 0, 0.1348, 0.25], ["O", "4c", 0, 0.4469, 0.25], ["O", "4c", 0, 0.8719, 0.25], ["O", "16h", 0.1904, 0.3781, 0.5281]], "relaxed_in": "r²SCAN+U (U = 1 eV on Ce)", "before_relaxation": {"source": "a calculated one from the Alexandria database", "space_group": "Cmcm", "cell": {"a": 7.64, "b": 10.84, "c": 7.755}, "sites": [["Ce", "4a", 0, 0, 0], ["Ce", "8g", 0.2344, 0.2654, 0.25], ["Nb", "4b", 0, 0.5, 0], ["O", "4c", 0, 0.1354, 0.25], ["O", "4c", 0, 0.433, 0.25], ["O", "4c", 0, 0.8713, 0.25], ["O", "16h", 0.203, 0.3757, 0.5285]]}}, "values": {"formation_energy_eV_per_atom": -3.675, "energy_above_hull_meV_per_atom": 0, "band_gap_eV": 0.57, "gap_is_direct": true, "least_direct_gap_eV": 0.57, "density_g_per_cm3": 6.37, "volume_Å3_per_atom": 14.81, "magnetic_order": "antiferromagnetic", "kind_of_order_is_decided_in_this_method": false, "net_moment_μB_per_formula_unit": 0.0, "dimensions_of_bonding": 3, "is_polar": false, "nearest_neighbours_Å": {"Nb–O": 1.99, "Ce–O": 2.3}, "neighbours": {"Ce1": "8 O (2 at 2.39, 2 at 2.44 and 4 at 2.73 Å) [distorted CeO₈ cube]", "Ce2": "7 O at 2.30 to 2.68 Å", "Nb": "6 O (4 at 1.99 and 2 at 2.02 Å) [NbO₆ octahedron, angles 85 to 95°]", "O1 and O3": "4 Ce at 2.30 to 2.44 Å", "O2": "2 Nb at 2.02 Å (147° apart) and 2 Ce at 2.68 Å", "O4": "1 Nb at 1.99 Å and 3 Ce (1 at 2.41, 1 at 2.51 and 1 at 2.73 Å)"}, "shortest_distances_of_other_pairs_Å": {"Ce–Ce": 3.6, "Ce–Nb": 3.68, "Nb–Nb": 3.88}, "lowest_mixture_of_other_formulas": [{"formula": "Ce6NbO12", "space_group": "R-3", "share_of_atoms": 0.432, "formation_energy_eV_per_atom": -3.744, "structure_is_from": "Alexandria"}, {"formula": "Ce5Nb2O12", "space_group": "C2/m", "share_of_atoms": 0.432, "formation_energy_eV_per_atom": -3.611, "structure_is_from": "Alexandria"}, {"formula": "CeNbO4", "space_group": "C2/c", "share_of_atoms": 0.136, "formation_energy_eV_per_atom": -3.511, "structure_is_from": "the Materials Project"}], "energy_above_that_mixture_meV_per_atom": -20}, "notes_on_the_results": {"notes": ["DFT reaches this structure both by itself and after a learned potential has taken the relaxation's first steps. No distortion of lower symmetry was looked for, except any that an order of spins or orbitals brings, so the crystal may be unstable against one.", "Through its 8 O, Ce1 shares edges with 10 Ce and 2 Nb. Through its 7 O, Ce2 shares edges with 7 Ce and 2 Nb, and corners with 1 Ce and 2 Nb. Through its 6 O, Nb shares edges with 6 Ce, and corners with 4 Ce and 2 Nb (Nb–O–Nb 147°).", "Another structure of this formula, one built by analogy with a form of Nd₃NbO₇, in space group Cmcm too, lies 1 meV per atom above the crystal, which counts as a tie, and has nearly the same volume.", "The relaxed crystal is itself among the listed phases, one built by analogy with a form of Sm₃NbO₇.", "The magnetic order is undecided, since the lowest states are too close to rank with confidence.", "Occupations of the f shells' natural orbitals, out of 1 for each spin, with U = 1 eV on Ce: Ce1, majority 0.99, 0.05, 0.03, 0.01 × 4 and minority 0.04, 0.02, 0.01 × 4, 0.00; Ce2, majority 0.98, 0.05, 0.03, 0.02, 0.01 × 3 and minority 0.04, 0.02 × 2, 0.01 × 3, 0.00.", "The band gap is direct, at Γ. The conduction bands are as low at the zone-boundary point k = (0.5, 0.5, 0), to within 0.01 eV. Here k is in the reciprocal axes of the conventional cell."]}, "run_times": {"relaxation_and_ground_state": ["The learned potential PET-MAD, first guess at the structure, which DFT may not use (22 atoms): 10 s on 4 vCPUs (Intel Xeon).", "r²SCAN+U single point, 11 runs (22 atoms): from 90 s (16 k-points, spin-polarised, light settings) to 11 min (36 k-points, spin-polarised) on 4 vCPUs (Intel Xeon), summing to 39 min.", "r²SCAN+U single point, 18 runs (spin-polarised): from 51 s (22 atoms, 48 k-points, light settings) to 4.4 min (22 atoms, 128 k-points) on 16 vCPUs (Intel Xeon), summing to 42 min.", "r²SCAN+U search for the lowest filling of the orbitals, 3 runs (22 atoms, 8 k-points, spin-polarised, light settings): 73 s to 10 min each on 4 vCPUs (Intel Xeon), summing to 16 min.", "r²SCAN+U relaxation, 2 runs (22 atoms, spin-polarised): 3.0 min (48 k-points, 6 steps) and 3.9 min (128 k-points, 10 steps) on 16 vCPUs.", "r²SCAN+U single point with band energies, 2 runs (22 atoms, 128 k-points, spin-polarised): 4.6 min (bands at 114 k-points) and 4.8 min (bands at 33 k-points) on 16 vCPUs (Intel Xeon).", "Together these used 19 vCPU-hours."]}}